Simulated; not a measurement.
{"formula": "Li4V3(CO3)6", "space_group": "P-1", "property": "electric field gradients and quadrupole couplings", "method": {"name": "r²SCAN+U (U = 1 eV on V)", "program": "dft", "known_error": "In our tests on 74 crystals, none a known magnet or with a U, 83 quadrupole couplings lay typically 10% from the measured ones, but small ones can be far off, and in four salts with nearly degenerate d orbitals Fe's Mössbauer splittings were mostly 1.6 to 3 times too large."}, "notes": ["The gradients are for atoms at rest. Vzz is the tensor's principal value of largest size. A coupling is the size of eQVzz/h, for the isotope's tabulated quadrupole moment Q (Stone, IAEA, INDC(NDS)-0833, 2021). A site's number counts its element's sites in the structure's order.", "The gradients are those of the magnetic state, whose order, uneven filling of the orbitals or slight distortion can give a site a gradient or an asymmetry that the structure's symmetry forbids. Where it makes a site's atoms differ, the largest is given. An NQR line leaves out the hyperfine field of that order, which would split it.", "The remaining notes are on the crystal's structure and ground state.", "r²SCAN+U can choose the wrong magnetic order, or give one to a crystal that really has none."], "caution": "Some of these results are doubtful; see the notes after them.", "values": {"sites": {"Li1": {"Vzz_1e21_V_per_m2": -0.09, "asymmetry": 0.9, "isotope": "7Li", "quadrupole_coupling_size_MHz": 0.088, "highest_NQR_line_MHz": 0.049}, "Li2": {"Vzz_1e21_V_per_m2": -0.11, "asymmetry": 0.12, "isotope": "7Li", "quadrupole_coupling_size_MHz": 0.103, "highest_NQR_line_MHz": 0.052}, "V1": {"Vzz_1e21_V_per_m2": 7.0, "asymmetry": 0.64, "Vzz_axis": "at 53° to its shortest bond (to O)", "isotope": "51V", "quadrupole_coupling_size_MHz": 8.8, "highest_NQR_line_MHz": 1.8}, "V2": {"Vzz_1e21_V_per_m2": 3.22, "asymmetry": 0.99, "isotope": "51V", "quadrupole_coupling_size_MHz": 4.05, "highest_NQR_line_MHz": 0.775}, "C1": {"Vzz_1e21_V_per_m2": 2.82, "asymmetry": 0.26}, "C2": {"Vzz_1e21_V_per_m2": 3.02, "asymmetry": 0.11}, "C3": {"Vzz_1e21_V_per_m2": 3.02, "asymmetry": 0.22}, "O1": {"Vzz_1e21_V_per_m2": 12.6, "asymmetry": 0.88, "isotope": "17O", "quadrupole_coupling_size_MHz": 7.8, "highest_NQR_line_MHz": 2.1}, "O2": {"Vzz_1e21_V_per_m2": 12.2, "asymmetry": 0.88, "isotope": "17O", "quadrupole_coupling_size_MHz": 7.53, "highest_NQR_line_MHz": 2.03}, "O3": {"Vzz_1e21_V_per_m2": -12.6, "asymmetry": 0.87, "isotope": "17O", "quadrupole_coupling_size_MHz": 7.82, "highest_NQR_line_MHz": 2.12}, "O4": {"Vzz_1e21_V_per_m2": 12.5, "asymmetry": 0.82, "isotope": "17O", "quadrupole_coupling_size_MHz": 7.73, "highest_NQR_line_MHz": 2.11}, "O5": {"Vzz_1e21_V_per_m2": 12.7, "asymmetry": 0.98, "isotope": "17O", "quadrupole_coupling_size_MHz": 7.84, "highest_NQR_line_MHz": 2.08}, "O6": {"Vzz_1e21_V_per_m2": 12.2, "asymmetry": 0.81, "isotope": "17O", "quadrupole_coupling_size_MHz": 7.54, "highest_NQR_line_MHz": 2.06}, "O7": {"Vzz_1e21_V_per_m2": 12.8, "asymmetry": 0.81, "isotope": "17O", "quadrupole_coupling_size_MHz": 7.9, "highest_NQR_line_MHz": 2.16}, "O8": {"Vzz_1e21_V_per_m2": -12.7, "asymmetry": 0.86, "isotope": "17O", "quadrupole_coupling_size_MHz": 7.89, "highest_NQR_line_MHz": 2.13}, "O9": {"Vzz_1e21_V_per_m2": 12.3, "asymmetry": 0.88, "isotope": "17O", "quadrupole_coupling_size_MHz": 7.59, "highest_NQR_line_MHz": 2.05}}}, "structure": {"cell": {"a": 4.741, "b": 5.521, "c": 13.349, "alpha": 109.69, "beta": 92.38, "gamma": 109.68}, "sites": [["Li", "2i", 0.2806, 0.4985, 0.8852], ["Li", "2i", 0.3271, 0.7758, 0.4249], ["V", "1a", 0, 0, 0], ["V", "2i", 0.3417, 0.6983, 0.6692], ["C", "2i", 0.1394, 0.2131, 0.4511], ["C", "2i", 0.1936, 0.4248, 0.2185], ["C", "2i", 0.4629, 0.8694, 0.1064], ["O", "2i", 0.0849, 0.3325, 0.5452], ["O", "2i", 0.0717, 0.5682, 0.7759], ["O", "2i", 0.051, 0.8686, 0.6333], ["O", "2i", 0.2667, 0.7907, 0.0203], ["O", "2i", 0.2764, 0.156, 0.9056], ["O", "2i", 0.2735, 0.3387, 0.1255], ["O", "2i", 0.3973, 0.1745, 0.4446], ["O", "2i", 0.4002, -0.0386, 0.1994], ["O", "2i", 0.3862, 0.5075, 0.3043]], "relaxed_in": "r²SCAN+U (U = 1 eV on V)", "starting_structure": "a calculated one from the Materials Project"}, "ground_state": {"method": "r²SCAN+U", "program": "dft", "energy_above_hull_meV_per_atom": 36, "magnetic_order": "ferromagnetic", "kind_of_order_is_decided_in_this_method": false}, "notes_on_the_results": {"notes": ["By Löwdin's projections, V1's d orbitals hold 3.18 electrons, and dxy + dx²−y² − (dxz + dyz)/2 − dz² is +0.54, with z along the axis of Vzz; V2's d orbitals hold 3.31 electrons, and dxy + dx²−y² − (dxz + dyz)/2 − dz² is +0.24, with z along the axis of Vzz. These counts move charge from anions to cations, so they compare only between sites with like neighbours, and to about 0.03 electron. A positive imbalance makes Vzz more positive, but uneven p orbitals, which aren't counted, often outweigh it.", "At Li1, Li2, C1, C2, C3, O1, O2, O3, O4, O5, O6, O7, O8 and O9, a coarser mesh of k-points may change the gradient by up to a quarter, or by 0.04 × 10²¹ V/m² where it is small.", "Where the asymmetry is near 1, Vzz's sign and axis say little.", "The remaining notes are on the crystal's structure and ground state.", "The crystal's relaxation moved far from the starting structure.", "The magnetic order is undecided, since the lowest states are too close to rank with confidence.", "The electrons with a U may settle in several states, and this is the lowest that a search found in this cell.", "The ground state's Fermi level lies about 0.2 eV above a gap of about 0.7 eV, with 1 electron between them for every 31 atoms, and about 0.3 eV below a gap of about 1.3 eV, with 2 holes between them for every 31 atoms.", "The crystal comes out as a metal with its U, which suits insulators: a U favours moments, and an order of charges or orbitals that would open a gap can be missed."]}, "run_times": {"this_property": ["r²SCAN+U single point with electric field gradients, 2 runs (31 atoms, spin-polarised): 1.8 min (192 k-points) and 3.4 min (352 k-points) on 16 vCPUs (Intel Xeon).", "r²SCAN+U single point (31 atoms, 320 k-points, spin-polarised): 4.2 min on 16 vCPUs (Intel Xeon).", "Together these used 2.5 vCPU-hours."]}}